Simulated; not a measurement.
{"subject": "Diffusion of one Mo adatom at a close-packed step, with Sb in every second site of its edge, of Mo(110)", "series": ["Mo adatoms at a close-packed step of Mo(110), with a solute in its edge, in which the solute changes"], "substrate": "The cell has Mo₇₈Sb₂ and one adatom, in 10.89 × 11.76 Å at 90°, and is 24.7 Å high. It was cut from the bcc crystal (a = 3.143 Å in r²SCAN+rVV10), with close-packed rows along x, and its lowest 40 atoms are held. The slab is the vicinal (5 4 1) face, whose straight steps have no kinks and lie only four or five rows apart. The added element's arrangement is a chosen model, and wasn't compared with others, such as mixed, clustered or misfitted ones. The clean slab was relaxed in each semilocal method, also from one random shake, which found nothing lower by over 0.02 eV. No other reconstruction was tried, whatever the real face does.", "method": {"r²SCAN+rVV10": "Plane-wave PAW in the DFT code, with a cutoff of 450 eV (the middle of a smooth one), 3 × 3 k-points centred on Γ, Gaussian smearing of 0.15 eV extrapolated to zero, and a dipole correction. Spin is collinear, with a free moment. Each site and saddle is converged to 0.03 eV/Å on DFT's own forces, and each saddle's DFT curvature along its path is negative or nearly zero, unless a doubt says otherwise. Forces had an SCF tolerance of 1e-6 eV an atom, which is looser than the default. Each energy had the default, and the program's search for lower electronic states. In a magnetic slab that search keeps the order of the slab's moments.", "PBEsol": "Converged in the same way at its own lattice constant (-0.4%), with a cutoff of 420 eV. Its points began at r²SCAN+rVV10's, and it had no search of its own for other sites or paths.", "RPBE": "Converged in the same way at its own lattice constant (+1.0%), with a cutoff of 420 eV. Its points began at r²SCAN+rVV10's, and it had no search of its own for other sites or paths.", "search": "The learned potential PET-MAD-S v1.6.0 and then PET-OMAD-S v1.0.0, corrected to this case's 81 r²SCAN+rVV10 points, proposed the structures. From 33 unlike places it found 6 sites and traced 17 paths between sites, and 4 exchanges with one surface atom, of which DFT followed the lowest if it came within about 0.6 eV of the hops. Every energy here is DFT's, but which sites a saddle joins, and the stability of each point in other directions, rest on that corrected potential.", "left_out": "The energies have no zero-point or thermal part, and no spin–orbit coupling. The cell is neutral, and the surface has no defects but those named."}, "known_errors": ["Against 5 measured barriers along steps, r²SCAN+rVV10's median error is 35% (0.27 eV), and against 10 measured Ehrlich–Schwoebel barriers it is 0.15 eV (120% of their mean size), with 0.68 eV the worst. PBEsol's are 39% and 136%, and RPBE's 30% and 98%. Always guessing the median measured value would err by 18% and 0.05 eV (44%), so both miss our marks. It was noticed afterwards that one measured descent probably counts from a trap at the step's brink. Counted so, r²SCAN+rVV10's median error falls to 0.10 eV (85%), which still misses. Real steps have kinks, at which descent can be easier. On flat faces, mostly of metals, r²SCAN+rVV10's barriers have a median error of 26% against 87 measurements, which misses our mark of 20%.", "Against 26 measured adsorption energies of metal atoms, nearly all on metals, r²SCAN+rVV10's median error is 26% (0.53 eV; always guessing the measured median gives 15%), and it binds too strongly in 21. That misses our mark of 10%.", "A harder search from other starts, begun on another potential, was made for 7 random cases of this sort (1 slower one had not ended, and may do worse). It changed none of 27 barriers by over 0.03 eV, and 1 more had a value in only one of the searches. Rearranged structures are only met by chance, and it met one over 0.1 eV below the usual search's lowest in none of those cases.", "In 4 random cases at steps, one more layer with a finer k-mesh and more vacuum changed barriers by a mean of 0.02 eV (4% of their mean size) and at most 0.05 eV, and adsorption energies by a mean of 0.01 eV (1% or less of their mean size) and at most 0.01 eV. It changed one case's Ehrlich–Schwoebel barriers by more, from +0.09 to -0.06 eV by a hop, and from -0.07 to -0.16 by exchange. Wider terraces weren't tried. "], "meanings": "An adsorption energy is from the clean slab and the free atom, and is negative where the atom binds. The terrace's hop runs along the step, between the first and second rows behind the edge's own. A barrier for descending counts from the lowest site at the brink, or from the terrace's if the brink has none. An Ehrlich–Schwoebel barrier is the descent's saddle less that of the terrace's hop. In an exchange the adatom takes the place of an atom of the edge, and pushes it out to the step's foot. Exchange on the terrace and along the foot isn't covered, though on some (100) faces it is the terrace's easier move.", "doubts": ["Some of these results are doubtful; see the notes after them."], "energies_eV": {"barrier for hopping on the terrace": {"r²SCAN+rVV10": 0.604, "PBEsol": 0.588, "RPBE": 0.551}, "barrier for hopping along the step's foot": {"r²SCAN+rVV10": 0.739, "PBEsol": 0.765, "RPBE": 0.697}, "barrier for descending by a hop": {"r²SCAN+rVV10": 2.927, "PBEsol": 3.107, "RPBE": 2.799}, "Ehrlich–Schwoebel barrier, by a hop": {"r²SCAN+rVV10": 2.323, "PBEsol": 2.519, "RPBE": 2.248}, "barrier for descending by exchange": {"r²SCAN+rVV10": 1.43, "PBEsol": 1.3, "RPBE": 1.27}, "Ehrlich–Schwoebel barrier, by exchange": {"r²SCAN+rVV10": 0.826, "PBEsol": 0.712, "RPBE": 0.719}, "energy at the step's foot, from the terrace": {"r²SCAN+rVV10": -0.298, "PBEsol": -0.383, "RPBE": -0.216}, "adsorption energy at the step's foot": {"r²SCAN+rVV10": -5.059, "PBEsol": -6.202, "RPBE": -4.821}, "adsorption energy in the rearranged structure": {"r²SCAN+rVV10": -5.701}}, "agreement_between_methods": ["The barrier for hopping along the step's foot spans 0.068 eV among these 3 methods, or 9% of their mean size.", "The adsorption energy at the step's foot spans 1.381 eV among these 3 methods, or 26% of their mean size.", "Of descent by a hop and descent by exchange, descent by exchange is lower in r²SCAN+rVV10, PBEsol and RPBE.", "They agree on the sign of each energy that more than one of them gives."], "rates_per_second": {"about": "At 25, 100, 250 and 400 °C, for crossing one copy of that saddle from the site that its barrier counts from, by transition-state theory with no tunnelling or recrossing. Every method takes r²SCAN+rVV10's prefactors, which treat the adatom alone, on a held slab, as a quantum harmonic oscillator. The prefactors haven't been checked against measurements, and an error of 0.1 eV in a barrier changes a rate 49-fold at 25 °C and 5.6-fold at 400 °C.", "hopping on the terrace": {"prefactor": "2.0e12, 2.0e12, 2.0e12, 2.0e12 (from vibrations of 1.8, 4.1 and 7.2 THz at the site, and 3.7 and 7.2 THz across the saddle)", "r²SCAN+rVV10": "1.3e2, 1.4e4, 3.1e6, 6.1e7", "PBEsol": "2.3e2, 2.3e4, 4.4e6, 8.0e7", "RPBE": "9.9e2, 7.4e4, 1.0e7, 1.5e8", "fastest_over_slowest": "7.9, 5.2, 3.2, 2.5"}, "hopping along the step's foot": {"prefactor": "1.8e12, 1.8e12, 1.8e12, 1.8e12 (from vibrations of 2.4, 3.2 and 6.6 THz at the site, and 4.1 and 6.7 THz across the saddle)", "r²SCAN+rVV10": "5.9e-1, 1.9e2, 1.4e5, 5.4e6", "PBEsol": "2.1e-1, 8.5e1, 7.8e4, 3.4e6", "RPBE": "3.0e0, 7.0e2, 3.5e5, 1.1e7", "fastest_over_slowest": "14, 8.3, 4.5, 3.2"}, "descending by a hop": {"prefactor": "4.0e12, 4.0e12, 3.9e12, 3.9e12 (from vibrations of 1.8, 4.1 and 7.2 THz at the site, and 3.3 and 4.3 THz across the saddle)", "r²SCAN+rVV10": "1.3e-37, 1.2e-27, 2.5e-16, 4.7e-10", "PBEsol": "1.2e-40, 4.3e-30, 4.6e-18, 2.1e-11", "RPBE": "2.0e-35, 6.2e-26, 4.2e-15, 4.3e-9", "fastest_over_slowest": "1.6e5, 1.4e4, 9.3e2, 2.0e2"}, "descending by exchange": {"prefactor": "2.0e12, 2.0e12, 2.0e12, 2.0e12 (assumed to be that for hopping on the terrace, so these rates may be tenfold off or more)", "r²SCAN+rVV10": "1.4e-12, 9.9e-8, 3.4e-2, 4.0e1", "PBEsol": "2.2e-10, 5.6e-6, 6.1e-1, 3.8e2", "RPBE": "7.0e-10, 1.4e-5, 1.2e0, 6.3e2", "fastest_over_slowest": "5.1e2, 1.4e2, 35, 16"}}, "sites_and_saddles_in_r²SCAN+rVV10": {"terrace site": {"nearest_neighbours_A": "1 Mo at 2.39, 1 Mo at 2.40, 1 Mo at 2.73, 1 Mo at 2.80", "distance_beyond_the_edge's_row_A": -3.72, "height_over_the_edge's_row_A": 1.92, "most_displaced_atom_of_the_slab": "Mo, by 0.14 Å", "adatom's_Bader_charge_e": -0.12, "adatom's_Hirshfeld_moment_muB": 0.0, "cell's_moment_muB": 1.18, "change_in_the_work_function_eV": -0.36, "atoms_around_the_adatom_A": "Mo 0.00 0.00 0.00; Mo 0.87 0.96 -2.01; Mo -0.93 -1.59 -1.52; Mo 1.74 -1.52 -1.44; Mo -1.82 0.95 -1.91; Mo -0.04 -0.73 -3.88"}, "saddle on the terrace": {"energy_over_the_terrace_site_eV": 0.604, "nearest_neighbours_A": "1 Mo at 2.32, 1 Mo at 2.35", "distance_beyond_the_edge's_row_A": -3.69, "height_over_the_edge's_row_A": 1.92, "most_displaced_atom_of_the_slab": "Mo, by 0.11 Å", "adatom's_Bader_charge_e": -0.08, "adatom's_Hirshfeld_moment_muB": 0.0, "cell's_moment_muB": 1.16, "change_in_the_work_function_eV": -0.29, "adatom's_rough_share_of_the_motion_along_the_path": 0.96, "atoms_around_the_adatom_A": "Mo 0.00 0.00 0.00; Mo -0.38 1.04 -2.04; Mo 0.57 -1.67 -1.56; Mo -2.11 -1.48 -1.52; Mo 2.31 0.92 -1.93; Mo -3.10 0.99 -1.98; Mo 3.25 -1.53 -1.56; Mo -1.28 -0.72 -3.88; Mo 1.44 -0.67 -3.88"}, "saddle of the descent by a hop": {"energy_over_the_terrace_site_eV": 2.927, "nearest_neighbours_A": "1 Mo at 2.24", "distance_beyond_the_edge's_row_A": 0.86, "height_over_the_edge's_row_A": 2.05, "most_displaced_atom_of_the_slab": "Sb, by 0.13 Å", "adatom's_Bader_charge_e": 0.23, "adatom's_Hirshfeld_moment_muB": 2.72, "cell's_moment_muB": 3.94, "change_in_the_work_function_eV": -0.54, "adatom's_rough_share_of_the_motion_along_the_path": 0.99, "atoms_around_the_adatom_A": "Mo 0.00 0.00 0.00; Mo 0.69 0.48 -2.07; Sb -2.13 0.33 -1.67; Sb 3.40 0.32 -1.68; Mo -0.53 2.91 -2.54; Mo -0.52 -1.29 -3.86"}, "saddle of the descent by exchange": {"energy_over_the_terrace_site_eV": 1.43, "nearest_neighbours_A": "1 Mo at 2.33, 1 Mo at 2.34", "distance_beyond_the_edge's_row_A": -1.73, "height_over_the_edge's_row_A": 1.82, "most_displaced_atom_of_the_slab": "Sb, by 0.45 Å", "adatom's_Bader_charge_e": 0.06, "adatom's_Hirshfeld_moment_muB": 0.01, "cell's_moment_muB": 1.21, "change_in_the_work_function_eV": -0.33, "adatom's_rough_share_of_the_motion_along_the_path": 0.53, "atoms_around_the_adatom_A": "Mo 0.00 0.00 0.00; Mo 1.32 0.49 -1.86; Mo -1.52 0.36 -1.74; Sb -0.36 -2.60 -0.92; Mo 2.31 -1.98 -1.43; Mo 0.28 2.94 -2.27; Mo 0.29 -1.28 -3.70; Mo -3.07 -2.03 -1.48"}, "site at the step's foot": {"energy_over_the_terrace_site_eV": -0.298, "nearest_neighbours_A": "1 Mo at 2.36, 1 Mo at 2.55, 1 Mo at 2.75, 1 Mo at 2.76", "distance_beyond_the_edge's_row_A": 2.62, "height_over_the_edge's_row_A": -0.19, "most_displaced_atom_of_the_slab": "Mo, by 0.12 Å", "adatom's_Bader_charge_e": -0.04, "adatom's_Hirshfeld_moment_muB": 0.01, "cell's_moment_muB": 1.2, "change_in_the_work_function_eV": -0.13, "atoms_around_the_adatom_A": "Mo 0.00 0.00 0.00; Mo 0.62 0.86 -2.10; Mo -1.22 -1.62 -1.55; Mo -1.00 2.55 -0.26; Mo 1.51 -1.71 -1.56; Mo -2.17 0.85 -1.94; Sb 1.77 2.56 0.23; Mo 3.33 0.84 -2.00; Mo -0.36 -0.83 -3.97"}, "saddle along the step's foot": {"energy_over_the_terrace_site_eV": 0.441, "nearest_neighbours_A": "1 Mo at 2.35, 1 Mo at 2.36", "distance_beyond_the_edge's_row_A": 2.78, "height_over_the_edge's_row_A": -0.2, "most_displaced_atom_of_the_slab": "Sb, by 0.23 Å", "adatom's_Bader_charge_e": 0.02, "adatom's_Hirshfeld_moment_muB": -0.01, "cell's_moment_muB": 1.11, "change_in_the_work_function_eV": -0.14, "adatom's_rough_share_of_the_motion_along_the_path": 0.93, "atoms_around_the_adatom_A": "Mo 0.00 0.00 0.00; Mo -0.58 1.06 -2.02; Mo 0.37 -1.63 -1.66; Sb 0.66 2.84 0.30; Mo 2.12 1.00 -1.96; Mo -2.33 -1.46 -1.57; Mo -2.09 2.81 -0.32; Mo 3.08 -1.51 -1.58; Mo -3.31 1.02 -1.97"}, "rearranged structure": {"energy_over_the_terrace_site_eV": -0.939, "nearest_neighbours_A": "1 Mo at 2.52, 1 Mo at 2.60, 1 Mo at 2.64, 1 Mo at 2.68, 1 Mo at 2.75, 1 Sb at 2.84, 1 Mo at 2.99", "distance_beyond_the_edge's_row_A": -0.02, "height_over_the_edge's_row_A": 0.04, "most_displaced_atom_of_the_slab": "Sb, by 2.54 Å, with its neighbours 1 Mo at 2.79, 1 Mo at 2.81, 1 Mo at 2.84, 1 Mo at 3.08, 1 Mo at 3.13, 1 Mo at 3.23 Å", "adatom's_Bader_charge_e": -0.04, "adatom's_Hirshfeld_moment_muB": -0.01, "cell's_moment_muB": 1.04, "change_in_the_work_function_eV": 0.03, "atoms_around_the_adatom_A": "Mo 0.00 0.00 0.00; Mo 0.86 0.75 -2.25; Mo -2.60 0.00 -0.01; Mo -0.93 -1.82 -1.67; Mo -0.91 2.49 -0.40; Mo 2.75 -0.04 -0.03; Sb 0.92 -2.60 0.67; Mo -1.84 0.74 -2.25; Mo 1.79 2.43 -0.42; Mo 1.84 -1.77 -1.83"}}, "clean_surface": {"work_function_eV": {"r²SCAN+rVV10": 4.53, "PBEsol": 4.51, "RPBE": 4.26}, "largest_Hirshfeld_moment_of_an_atom_muB": {"r²SCAN+rVV10": 0.29, "PBEsol": 0.0, "RPBE": 0.0}}, "free_atom": {"moment_muB": {"r²SCAN+rVV10": 6.0, "PBEsol": 6.0, "RPBE": 6.0}}, "notes_on_the_results": {"doubts": ["The search met a structure in which the atom has gone beneath the surface, or displaced or reacted with its atoms, and which is 0.64 eV lower in r²SCAN+rVV10. So any barriers are those of a metastable adatom, and the barrier to that structure, which wasn't calculated, may be lower.", "The clean slab is magnetic in r²SCAN+rVV10 (up to 0.29 μB on an atom), but not in PBEsol and RPBE. That magnetism may be an error of the functional, which its values then carry."]}, "run_times": ["r²SCAN+rVV10 relaxation of a bulk metal in the DFT code (1 atoms): 9 s on 8 vCPUs (AMD EPYC).", "r²SCAN+rVV10 relaxation of a clean slab (80 atoms): 2,020 s on 16 vCPUs (AMD EPYC).", "search for sites and paths on the learned potential PET-MAD-S v1.6.0 (81 atoms): 605 s on 8 vCPUs (Intel Xeon).", "r²SCAN+rVV10 single points that steer the search in the DFT code, 15 runs (81 atoms): 263 to 2,060 s each on 16 vCPUs (AMD EPYC, Intel Xeon).", "search for sites and paths on the learned potential PET-OMAD-S v1.0.0, corrected to the DFT points so far, 4 runs (81 atoms): 337 to 797 s each on 16 vCPUs (AMD EPYC, Intel Xeon).", "r²SCAN+rVV10 points that settle a minimum, and its search for lower states, in the DFT code, 4 runs (81 atoms): 1,227 to 2,205 s each on 16 vCPUs (AMD EPYC, Intel Xeon).", "r²SCAN+rVV10 points that settle a saddle, and its search for lower states, in the DFT code, 8 runs (81 atoms): 1,394 to 4,951 s each on 16 vCPUs (AMD EPYC, Intel Xeon).", "search for sites and paths on the learned potential PET-OMAD-S v1.0.0, corrected to the DFT points so far, 2 runs (81 atoms): 312 to 699 s each on 8 vCPUs (AMD EPYC, Intel Xeon).", "r²SCAN+rVV10 single point of a clean slab, with the search for lower states, in the DFT code (80 atoms): 2,020 s on 16 vCPUs (AMD EPYC).", "r²SCAN+rVV10 states of a free atom in the DFT code (1 atoms): 25 s on 8 vCPUs (AMD EPYC).", "r²SCAN+rVV10 single points for the adatom's vibrations in the DFT code, 5 runs (81 atoms): 853 to 3,237 s each on 16 vCPUs (AMD EPYC, Intel Xeon, Intel Xeon 6975P-C).", "PBEsol relaxation of a bulk metal in the DFT code (1 atoms): 7 s on 8 vCPUs (AMD EPYC).", "PBEsol relaxation of a clean slab, 2 runs (80 atoms): 175 to 417 s each on 16 vCPUs (AMD EPYC, Intel Xeon Platinum 8488C).", "PBEsol single point of a clean slab, with the search for lower states, in the DFT code (80 atoms): 948 s on 16 vCPUs (Intel Xeon).", "PBEsol states of a free atom in the DFT code (1 atoms): 10 s on 8 vCPUs (AMD EPYC).", "PBEsol points that settle a minimum, and its search for lower states, in the DFT code, 2 runs (81 atoms): 1,060 to 1,929 s each on 16 vCPUs (Intel Xeon).", "PBEsol points that settle a saddle, and its search for lower states, in the DFT code, 6 runs (81 atoms): 507 to 2,378 s each on 16 vCPUs (AMD EPYC, Intel Xeon, Intel Xeon 6975P-C).", "RPBE relaxation of a bulk metal in the DFT code (1 atoms): 7 s on 8 vCPUs (AMD EPYC).", "RPBE relaxation of a clean slab, 2 runs (80 atoms): 97 to 584 s each on 16 vCPUs (AMD EPYC, Intel Xeon).", "RPBE single point of a clean slab, with the search for lower states, in the DFT code (80 atoms): 2,066 s on 16 vCPUs (Intel Xeon).", "RPBE states of a free atom in the DFT code (1 atoms): 9 s on 8 vCPUs (AMD EPYC).", "RPBE points that settle a minimum, and its search for lower states, in the DFT code, 2 runs (81 atoms): 1,168 to 2,525 s each on 16 vCPUs (Intel Xeon, Intel Xeon 6975P-C).", "RPBE points that settle a saddle, and its search for lower states, in the DFT code, 6 runs (81 atoms): 1,441 to 4,325 s each on 16 vCPUs (Intel Xeon)."]}